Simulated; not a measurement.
{"series": "Knocking atoms off Si(110), with one H on each top Si atom, then modified (added HF: 1 in the cell, or 0.8 per nm²), along the normal", "what_changes": "the kicked atoms", "about": "These values are gathered from the members' own records, and the series may have further members that aren't given here. A pair of members is compared in the methods that have both. The methods disagree on it if two put it in opposite orders, each by more than any stated margin, and it's otherwise too close to tell if one is within that margin. Signs are counted likewise. A percentage is null where the mean size is within the margin. Agreement between methods doesn't show that they're right.", "quantities": [{"quantity": "the least kick that takes it off, in eV", "methods_and_checks": ["Molecular dynamics in r²SCAN in VASP, on few k-points, with each threshold found to within 3%. Where surfaces are compared, each has one site, chosen for its few bonds to the host, and beside a foreign atom if any is. It needn't be the easiest site. A group's atoms all get the same velocity, and the threshold for a recoil of just one of them could be quite different. A sample was searched again in other functionals. Three thresholds in r²SCAN were checked against electron-beam damage. A threshold's largest part is the energy to free an atom, which was checked by 24 elements' cohesive energies, without zero-point or spin–orbit terms. In r²SCAN those are a mean of 0.36 eV (6%) off, and the differences between elements 0.51 eV (25%), of which 94% have the right sign. The three thresholds meet the marks that were set beforehand, but those differences miss theirs, of 20%, so a comparison between elemental solids is rough."], "members": [{"member": "F from atom 84, with 1 bond to Si", "r²SCAN": 7.06}, {"member": "H from atom 76, with 1 bond to Si", "r²SCAN": 3.9}, {"member": "SiHF from atom 64, with 2 bonds to Si", "r²SCAN": 6.39}]}, {"quantity": "the frozen removal energy, in eV", "methods_and_checks": ["In VASP, on few k-points. The energy to take the kicked atoms far away with every atom frozen, theirs and the slab's, as single points on the r²SCAN structure. The slab and the free atoms are each neutral, and each the lowest that a few starting spins led to. The other methods start from r²SCAN's electronic states, and only rVV10 has long-range dispersion. Nothing relaxes, so it's more than a desorption energy. It can't be measured."], "members": [{"member": "F from atom 84, with 1 bond to Si", "r²SCAN": 6.07, "r²SCAN+rVV10": 6.11, "PBEsol": 6.42, "RPBE": 5.83, "HSE06": 5.96}, {"member": "H from atom 76, with 1 bond to Si", "r²SCAN": 3.69, "r²SCAN+rVV10": 3.71, "PBEsol": 3.67, "RPBE": 3.51, "HSE06": 3.67}, {"member": "SiHF from atom 64, with 2 bonds to Si", "r²SCAN": 4.73, "r²SCAN+rVV10": 4.9, "PBEsol": 4.66, "RPBE": 4.04, "HSE06": 4.67}], "agreement": {"margin": 0.1, "all methods": {"on_each_member's_sign": {"agree": 3, "disagree": 0}, "on_each_pair's_order": {"agree": 3, "disagree": 0}}, "r²SCAN+rVV10 against r²SCAN": {"on_each_member's_sign": {"agree": 3, "disagree": 0}, "on_each_pair's_order": {"agree": 3, "disagree": 0}, "mean_difference": 0.0767, "mean_absolute_difference_as_percent_of_the_mean_size": 1.6, "mean_absolute_difference_in_changes_between_members_as_percent_of_their_mean_size": 6.3}, "PBEsol against r²SCAN": {"on_each_member's_sign": {"agree": 3, "disagree": 0}, "on_each_pair's_order": {"agree": 3, "disagree": 0}, "mean_difference": 0.0867, "mean_absolute_difference_as_percent_of_the_mean_size": 3.0, "mean_absolute_difference_in_changes_between_members_as_percent_of_their_mean_size": 17.6}, "RPBE against r²SCAN": {"on_each_member's_sign": {"agree": 3, "disagree": 0}, "on_each_pair's_order": {"agree": 3, "disagree": 0}, "mean_difference": -0.37, "mean_absolute_difference_as_percent_of_the_mean_size": 7.7, "mean_absolute_difference_in_changes_between_members_as_percent_of_their_mean_size": 21.4}, "HSE06 against r²SCAN": {"on_each_member's_sign": {"agree": 3, "disagree": 0}, "on_each_pair's_order": {"agree": 3, "disagree": 0}, "mean_difference": -0.0633, "mean_absolute_difference_as_percent_of_the_mean_size": 1.3, "mean_absolute_difference_in_changes_between_members_as_percent_of_their_mean_size": 3.8}}}]}